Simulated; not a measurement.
{"formula": "SrIr2In5", "space_group": "Immm", "property": "Mössbauer parameters", "of": {"nucleus": "193Ir"}, "method": {"name": "r²SCAN", "program": "dft", "known_error": "These runs use's own PAW data, which differ from the ground state's."}, "notes": ["Spin–orbit coupling is left out, which can move the gradients at and beside Ir and In. In our tests it moved some heavy elements' by next to nothing, and Bi's in Bi₂Se₃ by over half.", "Where the asymmetry is near 1, the signs and Vzz's axis say little."], "values": {"sites": {"Ir": {"isomer_shift_mm_per_s": -0.12, "quadrupole_splitting_mm_per_s": 1.68, "Vzz_1e21_V_per_m2": 9.69, "asymmetry": 0.88, "Vzz_axis": "along a"}}}, "structure": {"cell": {"a": 4.271, "b": 7.929, "c": 11.071}, "sites": [["Sr", "2a", 0, 0, 0], ["Ir", "4j", 0.5, 0, 0.2655], ["In", "2d", 0.5, 0, 0.5], ["In", "8l", 0, 0.2009, 0.3464]], "relaxed_in": "r²SCAN", "starting_structure": "a calculated one from the Alexandria database"}, "ground_state": {"method": "r²SCAN", "program": "dft", "energy_above_hull_meV_per_atom": 23, "magnetic_order": "none"}, "notes_on_the_results": {"notes": ["The parameters are for atoms at rest. Velocities are for the γ ray of 73 keV. The splitting has the sign of eQVzz, for the ground level's tabulated quadrupole moment Q of +751 mb (Stone, IAEA, INDC(NDS)-0833, 2021).", "By Löwdin's projections in the DFT code, Ir's d orbitals hold 8.26 electrons, and dxy + dx²−y² − (dxz + dyz)/2 − dz² is −0.07, with z along the axis of Vzz. These counts move charge from anions to cations, so they compare only between sites with like neighbours, and to about 0.03 electron. A positive imbalance makes Vzz more positive, but uneven p orbitals, which aren't counted, often outweigh it.", "The isomer shift is against Ir metal, from the density at the nucleus by a straight line that is fitted to the measured shifts of 7 sites. So few sites make the known error itself unsure, and five of them are complex ions, which we calculated in salts of our own choice."]}, "run_times": {"this_property": ["r²SCAN single point with electric field gradients (8 atoms, 2,304 k-points): 2.0 min on 4 vCPUs (Intel Xeon).", "r²SCAN single point with electric field gradients on a coarser k-mesh as a check (8 atoms, 1,080 k-points): 27 s on 4 vCPUs (Intel Xeon).", "r²SCAN single point (8 atoms, 540 k-points): 25 s on 4 vCPUs (AMD EPYC).", "Together these used 12 vCPU-minutes."]}}